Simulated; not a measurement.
{"formula": "C13H14N2O2", "space_group": "P-1", "property": "Bader charges", "method": {"name": "r²SCAN+rVV10, with Bader's analysis of the density", "program": "our DFT code", "known_error": "In our tests on over 100 crystals, our DFT code's and VASP's mean charges of an element differed by 0.01 e in the median, and by about 0.3 e at most, in perchlorates, where our DFT code's match a calculation with all the electrons."}, "notes": ["Sites are numbered by element in the order of the structure's list, and are given only where an element's atoms differ by 0.05 e or more.", "A Bader charge is not an oxidation state: in a salt it's usually smaller, and in an alloy it also counts how the atoms share the space.", "Our own script averages the atoms' charges, and gives any maximum of the density on a bond between two like atoms of a non-metal or metalloid to those atoms."], "caution": "The crystal's structure or ground state is in some doubt; see the notes after the results.", "values": {"mean_charges_e": {"C": 0.31, "H": 0.08, "O": -1.23, "N": -1.33}, "charges_of_unlike_sites_e": {"C1": -0.03, "C2": -0.03, "C3": -0.04, "C4": 1.39, "C5": 0.36, "C6": 0.38, "C7": -0.01, "C8": 0.0, "C9": 0.04, "C10": -0.03, "C11": -0.02, "C12": 1.55, "C13": 0.49, "H1": 0.06, "H2": 0.0, "H3": 0.49, "H4": 0.04, "H5": 0.08, "H6": 0.04, "H7": 0.11, "H8": 0.02, "H9": 0.01, "H10": 0.04, "H11": 0.01, "H12": 0.1, "H13": -0.01, "H14": 0.05}, "mean_basin_volumes_Å3": {"C": 9.4, "H": 6.4, "O": 17.3, "N": 12.2}}, "structure": {"cell": {"a": 5.028, "b": 8.97, "c": 12.753, "alpha": 76.73, "beta": 82.82, "gamma": 79.6}, "sites": [["C", "2i", 0.0355, 0.3417, 0.2576], ["C", "2i", 0.072, 0.442, 0.1586], ["C", "2i", 0.1305, 0.435, 0.8767], ["C", "2i", 0.1684, 0.2587, 0.6115], ["C", "2i", 0.207, 0.6361, 0.6767], ["C", "2i", 0.2607, 0.9957, 0.7397], ["C", "2i", 0.2567, 0.8707, 0.9364], ["C", "2i", 0.3092, 0.3402, 0.5151], ["C", "2i", 0.3461, 1.0028, 0.8486], ["C", "2i", 0.3704, 0.4137, 0.8111], ["C", "2i", 0.4101, 0.5126, 0.7115], ["C", "2i", 0.4314, 0.8966, 0.4166], ["C", "2i", 0.4492, 0.7506, 0.5041], ["H", "2i", 0.0404, 0.0046, 0.743], ["H", "2i", 0.0358, 0.8786, 0.9438], ["H", "2i", 0.0845, 0.8357, 0.5659], ["H", "2i", 0.0998, 0.3573, 0.9543], ["H", "2i", 0.1922, 0.2456, 0.2856], ["H", "2i", 0.2615, 0.4252, 0.1089], ["H", "2i", 0.2229, 0.4531, 0.4722], ["H", "2i", 0.2557, 0.1147, 0.8679], ["H", "2i", 0.3173, 0.8733, 1.0151], ["H", "2i", 0.3514, 0.885, 0.7189], ["H", "2i", 0.3426, 0.7576, 0.918], ["H", "2i", 0.4, 0.5085, 0.3358], ["H", "2i", 0.4331, 0.003, 0.1575], ["H", "2i", 0.467, 0.6803, 0.1637], ["O", "2i", 0.0569, 0.7062, 0.3451], ["O", "2i", 0.2492, 0.0077, 0.4108], ["N", "2i", 0.2373, 0.7436, 0.5792], ["N", "2i", 0.3394, 0.1172, 0.6513]], "relaxed_in": "r²SCAN+rVV10", "starting_structure": "a measured one from the Crystallography Open Database"}, "ground_state": {"method": "r²SCAN+rVV10", "program": "our DFT code", "energy_above_hull_meV_per_atom": 161, "magnetic_order": "none"}, "notes_on_the_results": {"notes": ["The remaining notes are on the crystal's structure and ground state.", "Its volume ends 8% smaller than in the measured structure from which it began. The calculation leaves out thermal and zero-point expansion.", "In our tests on crystals of molecules, so narrow a gap in r²SCAN+rVV10 was typically 25 to 40% narrower than HSE06's, which may itself be too narrow."]}, "run_times": {"this_property": ["Our DFT code, r²SCAN+rVV10 single point with Bader charges (62 atoms, 80 k-points): 36 s on 16 vCPUs (Intel Xeon)."]}}